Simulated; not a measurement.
{"formula": "K2EuNb2O7", "space_group": "I4/mmm", "property": "relaxed structure and formation energy", "method": {"name": "r²SCAN", "program": "dft", "known_error": "On oxides and halides in our tests, it missed measured formation enthalpies by 0.07 eV per atom and volumes by 1% on average. Its competing phases and elements may have used any of our builds. Put on one zero, their energies agreed within 0.13 meV per atom in nine of ten, but about one magnetic run in fifty ended in another state."}, "notes": ["A learned potential took the relaxation's first steps, and DFT finished it. No distortion of lower symmetry was looked for, except any that an order of spins or orbitals brings, so the crystal may be unstable against one.", "The hull is built from a list of measured and predicted phases of these elements, in the same method. Most of those were relaxed by a learned potential and then loosely by DFT, which in a few left the potential's cell as it was.", "In our tests the cohesive energies of 22 transition metals missed by 0.4 eV per atom on average, and a compound carries its elements' errors in proportion.", "The states at the Fermi level are averaged over about 0.1 eV.", "A label such as O1 counts that element's sites, in the structure's order.", "The formation energy is relative to bcc K, distorted bcc Eu (antiferromagnetic in r²SCAN), bcc Nb and O₂ molecules.", "Our list of phases has no other structure of this formula, so none was compared.", "r²SCAN can make the volume of a compound of divalent Eu 5% too small.", "r²SCAN can choose the wrong magnetic order in a metal."], "caution": "Some of these results are doubtful; see the notes after them.", "values": {"formation_energy_eV_per_atom": -2.886, "energy_above_hull_meV_per_atom": 0, "cohesive_energy_eV_per_atom": 5.94, "band_gap_eV": 0.0, "states_at_fermi_level_per_eV_per_atom": 0.31, "unenhanced_sommerfeld_coefficient_mJ_per_K2_per_mol_of_atoms": 0.74, "density_g_per_cm3": 5.1, "volume_Å3_per_atom": 14.34, "magnetic_order": "antiferromagnetic", "kind_of_order_is_decided_in_this_method": false, "net_moment_μB_per_formula_unit": 0.0, "dimensions_of_bonding": 3, "is_polar": false, "nearest_neighbours_Å": {"Nb–O": 1.85, "Eu–O": 2.73, "K–O": 2.73}, "neighbours": {"K": "9 O (1 at 2.73, 4 at 2.83 and 4 at 3.03 Å)", "Eu": "12 O (8 at 2.73 and 4 at 2.82 Å) [EuO₁₂ cuboctahedron]", "Nb": "6 O (1 at 1.85, 4 at 2.01 and 1 at 2.10 Å) [NbO₆ octahedron, uneven bonds, angles 83 to 97°]", "O1": "2 Nb at 2.10 Å (180° apart) and 4 Eu at 2.82 Å", "O2": "1 Nb at 1.85 Å and 5 K (1 at 2.73 and 4 at 2.83 Å)", "O3": "2 Nb at 2.01 Å (167° apart), 2 Eu at 2.73 Å and 2 K at 3.03 Å"}, "shortest_distances_of_other_pairs_Å": {"K–Nb": 3.49, "Eu–Nb": 3.51, "K–K": 3.78, "Eu–Eu": 3.99, "Nb–Nb": 3.99}, "lowest_mixture_of_other_formulas": [{"formula": "KNbO3", "space_group": "R3m", "share_of_atoms": 0.417, "formation_energy_eV_per_atom": -2.777, "structure_is_from": "the Materials Project"}, {"formula": "Eu3NbO6", "space_group": "P2_1/c", "share_of_atoms": 0.208, "formation_energy_eV_per_atom": -3.247, "structure_is_from": "the Materials Project"}, {"formula": "KEuNb2O6", "space_group": "Fm-3m", "share_of_atoms": 0.208, "formation_energy_eV_per_atom": -2.959, "structure_is_from": "the Materials Project"}, {"formula": "K3NbO4", "space_group": "P-1", "share_of_atoms": 0.167, "formation_energy_eV_per_atom": -2.393, "structure_is_by_analogy": true}], "energy_above_that_mixture_meV_per_atom": -37}, "structure": {"cell": {"a": 3.985, "c": 21.662}, "sites": [["K", "4e", 0, 0, 0.1919], ["Eu", "2a", 0, 0, 0], ["Nb", "4e", 0, 0, 0.4032], ["O", "2b", 0, 0, 0.5], ["O", "4e", 0, 0, 0.3179], ["O", "8g", 0, 0.5, 0.0863]], "relaxed_in": "r²SCAN", "before_relaxation": {"source": "a calculated one from the Open Quantum Materials Database", "space_group": "I4/mmm", "cell": {"a": 3.992, "c": 21.571}, "sites": [["K", "4e", 0, 0, 0.1923], ["Eu", "2a", 0, 0, 0], ["Nb", "4e", 0, 0, 0.4037], ["O", "2b", 0, 0, 0.5], ["O", "4e", 0, 0, 0.3165], ["O", "8g", 0, 0.5, 0.0853]]}}, "notes_on_the_results": {"notes": ["Through its 12 O, Eu shares faces with 4 Eu and 8 Nb, and corners with 4 Eu. Through its 6 O, Nb shares faces with 4 Eu, and corners with 5 Nb (Nb–O–Nb 167 to 180°). That count leaves out K.", "The relaxed crystal is itself among the listed phases, one from OQMD.", "The magnetic order is undecided, since the lowest states are too close to rank with confidence.", "The starting structure's symmetry leaves electrons in a partly filled degenerate level, so strains that split it were tried too, and led to this state.", "It has no gap, as the valence and conduction bands overlap, by at least 0.19 eV. r²SCAN puts europium's filled 4f states too high, which often closes a gap. In that functional the crystal's electrons nearly fill whole bands, so the real one may well be a semiconductor."]}, "run_times": {"relaxation_and_ground_state": ["The learned potential PET-OMat, first guess at the structure, which DFT may not use (12 atoms): 9 s on 4 vCPUs (AMD EPYC).", "r²SCAN single point, 12 runs (spin-polarised): from 8 s (12 atoms, 64 k-points) to 19 s (24 atoms, 50 k-points, light settings) on 4 vCPUs, summing to 2.7 min.", "r²SCAN single point, 2 runs (24 atoms, spin-polarised): 34 s (100 k-points, light settings) and 43 s (280 k-points) on 16 vCPUs.", "r²SCAN relaxation (12 atoms, 243 k-points, spin-polarised, 7 steps): 87 s on 4 vCPUs (AMD EPYC).", "r²SCAN single point, 8 runs (spin-polarised): from 15 s (12 atoms, 100 k-points, light settings) to 12 min (24 atoms, 400 k-points) on 4 vCPUs, summing to 16 min.", "r²SCAN single point, 7 runs (spin-polarised): from 12 s (24 atoms, 120 k-points, light settings) to 31 s (24 atoms, 64 k-points, light settings) on 16 vCPUs, summing to 2.9 min.", "r²SCAN relaxation, 2 runs (12 atoms, spin-polarised): 46 s (240 k-points, 8 steps) and 63 s (560 k-points, 4 steps) on 4 vCPUs (Intel Xeon 6975P-C).", "r²SCAN single point with band energies (24 atoms, 280 k-points, bands at 184 k-points, spin-polarised): 30 s on one H100 GPU.", "Together these used 2.6 vCPU-hours and 30 s of an H100."]}}